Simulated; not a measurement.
{"formula": "CaRhZnGa2", "space_group": "I-4m2", "property": "electric field gradients and quadrupole couplings", "method": {"name": "r²SCAN", "program": "dft", "known_error": "In our tests on 74 crystals, 83 quadrupole couplings of various elements lay typically 10% from the measured ones, and within 25% four times in five, though small ones can be far off."}, "notes": ["The gradients are for atoms at rest. Vzz is the tensor's principal value of largest size. A coupling is the size of eQVzz/h, for the isotope's tabulated quadrupole moment Q (Stone, IAEA, INDC(NDS)-0833, 2021)."], "caution": "Some of these results are doubtful; see the notes after them.", "structure": {"cell": {"a": 4.122, "c": 10.741}, "sites": [["Ca", "2a", 0, 0, 0], ["Rh", "2c", 0, 0.5, 0.25], ["Zn", "2d", 0, 0.5, 0.75], ["Ga", "4e", 0, 0, 0.3812]], "relaxed_in": "r²SCAN", "starting_structure": "a calculated one from the Open Quantum Materials Database"}, "values": {"sites": {"Ca": {"Vzz_1e21_V_per_m2": -0.36, "asymmetry": 0.0, "isotope": "43Ca", "quadrupole_coupling_size_MHz": 0.357, "highest_NQR_line_MHz": 0.076}, "Rh": {"Vzz_1e21_V_per_m2": -5.36, "asymmetry": 0.0}, "Zn": {"Vzz_1e21_V_per_m2": 1.65, "asymmetry": 0.0, "isotope": "67Zn", "quadrupole_coupling_size_MHz": 4.88, "highest_NQR_line_MHz": 1.46}, "Ga": {"Vzz_1e21_V_per_m2": -4.07, "asymmetry": 0.64, "Vzz_axis": "at right angles to c", "isotope": "69Ga", "quadrupole_coupling_size_MHz": 16.8, "highest_NQR_line_MHz": 8.96}}}, "ground_state": {"method": "r²SCAN", "program": "dft", "energy_above_hull_meV_per_atom": 75, "magnetic_order": "none"}, "notes_on_the_results": {"notes": ["By Löwdin's projections, Ga's p orbital along the axis of Vzz holds 0.88 electrons, and the two across it 0.88 each on average. These counts move charge from anions to cations, so they compare only between sites with like neighbours, and to about 0.03 electron. In our tests an imbalance of under 0.2 electron followed the gradient poorly.", "At Ca, Rh and Zn, a coarser mesh of k-points may change the gradient by up to a quarter, or by 0.04 × 10²¹ V/m² where it is small."]}, "run_times": {"this_property": ["r²SCAN single point with electric field gradients, 2 runs (5 atoms): 31 s (2,048 k-points) and 53 s (4,608 k-points) on 4 vCPUs (AMD EPYC).", "r²SCAN single point (5 atoms, 972 k-points): 19 s on 4 vCPUs (AMD EPYC).", "Together these used 6.9 vCPU-minutes."]}}